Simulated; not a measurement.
{"formula": "La2Co2Sn", "space_group": "C2/c", "property": "magnetic moments under pressure", "method": {"name": "r²SCAN, from cells of slightly less and more volume with the shape and atoms relaxed, at 0 K", "program": "dft", "known_error": "In our tests of r²SCAN on three strongly magnetic metals, the net moment's fall with pressure was within 12% of the measured one in two of them, but three times too small in YFe₂, and in 29 crystals whose d ln m/d ln V was 1 or more, another meta-GGA found no magnetic order in half, and typically differed by a factor of two in the rest."}, "notes": ["The values leave out spin–orbit coupling.", "The remaining notes are on the crystal's structure and ground state.", "r²SCAN puts the magnetic metals Cr, Fe and Co too low in energy beside many of their compounds, so one that has been made can seem unstable, most of all where that element is among its competing phases.", "r²SCAN can give a metal moments that are too large, or that the real one lacks, and can choose the wrong order."], "values": {"log_moment_slope_with_log_volume": 1.76, "hydrostatic_bulk_modulus_GPa": 58.1}, "structure": {"cell": {"a": 10.053, "b": 5.863, "c": 8.036, "beta": 103.56}, "sites": [["La", "8f", 0.1493, 0.1354, 0.15], ["Co", "8f", 0.1553, 0.3489, 0.4983], ["Sn", "4e", 0, 0.631, 0.25]], "relaxed_in": "r²SCAN", "starting_structure": "a guess, made by putting other elements into a known structure and scaling its cell"}, "ground_state": {"method": "r²SCAN", "program": "dft", "energy_above_hull_meV_per_atom": 169, "magnetic_order": "antiferromagnetic"}, "notes_on_the_results": {"notes": ["With 2% less and more volume (steps of 0.02 in ln V), and the shape and atoms relaxed, in the same magnetic order, the pressure changes by +1.21 and −1.11 GPa, which is a bulk modulus of 58.1 GPa. Each 1% of volume changes a by 0.41%, b by 0.33% and c by 0.25%, and the angles too.", "The integral of the spin density's size, which is 0.92 μB per atom, changes by −3.62% when squeezed and by +3.40% when stretched, so d ln m/d ln V is 1.76."]}, "run_times": {"this_property": ["r²SCAN relaxation in a fixed cell, 7 runs (10 atoms, 405 k-points, spin-polarised): from 52 s (1 step) to 3.1 min (3 steps) on 16 vCPUs, summing to 11 min."]}}